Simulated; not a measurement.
{"formula": "BaTaS3", "space_group": "P6_3/mmc", "property": "band gap", "method": {"name": "HSE06, without phonons or spin–orbit coupling, but for the values that name the coupling", "program": "dft", "known_error": "In our tests HSE06 closed several narrow gaps, of up to 0.3 eV, and an optical one of 0.75 eV. A zero can also be false where the real crystal has a lower symmetry."}, "notes": ["The calculation keeps the crystal's symmetry, so it could miss a gap that needs orbitals or charges to order, or atoms to pair."], "structure": {"cell": {"a": 6.924, "c": 5.7}, "sites": [["Ba", "2c", "1/3", "2/3", 0.25], ["Ta", "2a", 0, 0, 0], ["S", "6h", 0.8305, 0.661, 0.25]], "relaxed_in": "r²SCAN", "starting_structure": "a measured one from the Crystallography Open Database"}, "values": {"band_gap_eV": 0.0, "band_gap_with_spin_orbit_eV": 0.0}, "ground_state": {"method": "r²SCAN", "program": "dft", "energy_above_hull_meV_per_atom": 14, "band_gap_eV": 0.0, "band_gap_with_spin_orbit_eV": 0.0, "magnetic_order": "none"}, "notes_on_the_results": {"notes": ["The valence and conduction bands overlap, by at least 0.48 eV.", "When HSE06 is made self-consistent with spin–orbit coupling, any gap is still under 0.05 eV."]}, "run_times": {"this_property": ["HSE06 single point with band energies (10 atoms, 80 k-points, bands at 7 k-points): 56 s on 16 vCPUs (AMD EPYC).", "HSE06 single point (10 atoms, 80 k-points): 49 s on 16 vCPUs (Intel Xeon).", "HSE06+SOC single point with band energies (10 atoms, 80 k-points, bands at 2 k-points): 2.7 min on 16 vCPUs (AMD EPYC).", "Together these used 72 vCPU-minutes."]}}